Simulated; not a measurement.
{"series": "Co(EtCp)* (EtCp is ethylcyclopentadienyl, C7H9), on the clean faces of conductors", "what_changes": "the face", "about": "These values are gathered from the members' own records, and the series may have further members that aren't given here. A pair of members is compared in the methods that have both. The methods disagree on it if two put it in opposite orders, each by more than any stated margin, and it's otherwise too close to tell if one is within that margin. Signs are counted likewise. A percentage is null where the mean size is within the margin. Agreement between methods doesn't show that they're right.", "quantities": [{"quantity": "the energy of Co(solid) + 7 CH4(g) → Co(EtCp)* + 9.5 H2(g), in eV", "methods_and_checks": ["Plane-wave PAW DFT. rev-vdW-DF2 made the structures and vibrations, from starts that learned potentials proposed, and r²SCAN+rVV10, optB88-vdW and RPBE are single points on those structures. optB88-vdW is close kin to rev-vdW-DF2, so their agreement shows little, and RPBE has no dispersion, so it binds large fragments too weakly. A star marks what is adsorbed. Each fragment is alone in its cell on a clean face, where a film that grows is crowded and rough. Energies are electronic, with no zero-point energy unless they say so. Against 9 binding energies of H, O and small molecules on Ru, Rh and Ir, derived from measurements, the mean absolute error was 0.33 eV (29% of the mean size) in rev-vdW-DF2, 0.49 (43%) in r²SCAN+rVV10, 0.33 (29%) in optB88-vdW and 0.29 (25%) in RPBE. In rev-vdW-DF2, all of them were too strong. RPBE's error is mostly that of NH₃ and two alkanes, which it binds too weakly or not at all. In rev-vdW-DF2, 7 differences between them of over 0.2 eV (0.61 on average) were 25% off, and 100% had the right sign. So rev-vdW-DF2 missed our pass mark (0.2 eV and 25%, with differences under 50% off and 85% right in sign). Trends between faces are barely tested. No measured case had a halogen, a precursor or a large ligand, or was on Mo or a compound. In all 26 whole reactions that were checked against tabulated enthalpies (of metal halides, carbonyls and RuO₄), all four methods put the way from the gaseous precursor to the film too far uphill, by a mean 1.6 to 1.9 eV a molecule (47% to 57% of the mean size). Their spread doesn't show this error, and how it's shared among the steps is unknown."], "members": [{"member": "Co(0001)", "rev-vdW-DF2": 6.11, "r²SCAN+rVV10": 6.9, "optB88-vdW": 6.0, "RPBE": 8.07}, {"member": "CoAl(110)", "note": "It has a moment, but r²SCAN+rVV10 would make the whole slab a magnet. So that method ran without spin, and its energy includes rev-vdW-DF2's change with spin, of -0.03 eV.", "rev-vdW-DF2": 5.85, "r²SCAN+rVV10": 6.85, "optB88-vdW": 5.79, "RPBE": 7.56}, {"member": "CoSi₂(110)", "rev-vdW-DF2": 5.17, "r²SCAN+rVV10": 5.97, "optB88-vdW": 5.13, "RPBE": 6.97}, {"member": "CoSi₂(111)", "rev-vdW-DF2": 5.0, "r²SCAN+rVV10": 5.79, "optB88-vdW": 5.07, "RPBE": 6.92}], "agreement": {"margin": 0.05, "all methods but RPBE": {"on_each_member's_sign": {"agree": 4, "disagree": 0}, "on_each_pair's_order": {"agree": 5, "disagree": 0, "too_close_to_tell": 1}}, "all methods": {"on_each_member's_sign": {"agree": 4, "disagree": 0}, "on_each_pair's_order": {"agree": 4, "disagree": 0, "too_close_to_tell": 2}}, "r²SCAN+rVV10 against rev-vdW-DF2": {"on_each_member's_sign": {"agree": 4, "disagree": 0}, "on_each_pair's_order": {"agree": 5, "disagree": 0, "too_close_to_tell": 1}, "mean_difference": 0.845, "mean_absolute_difference_as_percent_of_the_mean_size": 15.3, "mean_absolute_difference_in_changes_between_members_as_percent_of_their_mean_size": 16.0}, "optB88-vdW against rev-vdW-DF2": {"on_each_member's_sign": {"agree": 4, "disagree": 0}, "on_each_pair's_order": {"agree": 6, "disagree": 0}, "mean_difference": -0.035, "mean_absolute_difference_as_percent_of_the_mean_size": 1.3, "mean_absolute_difference_in_changes_between_members_as_percent_of_their_mean_size": 14.0}, "RPBE against rev-vdW-DF2": {"on_each_member's_sign": {"agree": 4, "disagree": 0}, "on_each_pair's_order": {"agree": 5, "disagree": 0, "too_close_to_tell": 1}, "mean_difference": 1.85, "mean_absolute_difference_as_percent_of_the_mean_size": 33.4, "mean_absolute_difference_in_changes_between_members_as_percent_of_their_mean_size": 21.7}}}]}